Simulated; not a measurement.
{"formula": "ZnAlON", "space_group": "Pca2_1", "property": "surface energy and band edges", "of": {"face": "(1 0 0)", "termination": "ZnAlON, with ZnAlON at 0.89 Å beneath it as cut"}, "method": {"name": "r²SCAN on a slab, with HSE06 for the band edges that are marked so", "program": "dft", "known_error": "In our tests on ten faces, ionisation energies were on average 0.4 eV off in HSE06 and 0.8 in r²SCAN, and up to 1.1 and 1.7 too low (MgO), and seven faces' affinities 0.3 and 0.4 eV off on average, and up to 0.9 and 1.2; the surface energy is untested."}, "notes": ["The band edges are the crystal's own, and leave out the face's states in the gap.", "The cut breaks 6.2 Al–N (1.87 Å) and 6.2 Zn–O (2.02 Å) bonds per nm², for the two new faces together.", "The slab is bare and stoichiometric. A learned potential (PET-OMat) chose its cut and starting positions, from which r²SCAN relaxed it, with its middle held. A reconstruction may have been missed.", "The remaining notes are on the crystal's structure and ground state.", "The gap in r²SCAN is typically 20 to 30% too narrow, by our tests."], "structure": {"cell": {"a": 5.477, "b": 6.311, "c": 5.097}, "sites": [["Zn", "4a", 0.0759, 0.1397, 0], ["Al", "4a", 0.0864, 0.6173, 0.0008], ["O", "4a", 0.0664, 0.1388, 0.4019], ["N", "4a", 0.0964, 0.6099, 0.3679]], "relaxed_in": "r²SCAN", "starting_structure": "a calculated one from the Open Quantum Materials Database", "slab": {"atoms": 48, "thickness_A": 16.4, "surface_cell": {"a": 5.1, "b": 6.31, "gamma": 90.0}}}, "values": {"surface_energy_J_per_m2": 1.74, "ionisation_energy_eV": 6.23, "electron_affinity_eV": 3.48, "ionisation_energy_hse06_eV": 6.77, "electron_affinity_hse06_eV": 3.1, "gap_at_face_eV": 2.15, "filled_surface_states_above_valence_top_eV": 0.59, "tensile_surface_stress_averaged_over_directions_N_per_m": -1.6, "outer_atoms_move_out_from_slab_middle_A": {"O": -0.08, "Zn": -0.27, "Al": -0.29, "N": 0.0}}, "ground_state": {"method": "r²SCAN", "program": "dft", "energy_above_hull_meV_per_atom": 9, "magnetic_order": "none"}, "notes_on_the_results": {"notes": ["The remaining notes are on the crystal's structure and ground state.", "The crystal lies 9 meV per atom above another structure of this formula, one from OQMD in space group Pmc2_1."]}, "run_times": {"this_property": ["The learned potential PET-OMat, first guess at the structure, which DFT may not use (16 atoms): 11 s on 4 vCPUs (AMD EPYC).", "The learned potential PET-OMat, screening and relaxations of candidate slabs, 3 runs (at most 128 atoms): from 42 s (1 face) to 4.8 min (13 faces) on 16 vCPUs (Intel Xeon), summing to 6.9 min.", "r²SCAN relaxation in a fixed cell, 8 runs (cell with vacuum): from 9 s (32 atoms, 12 k-points, 3 steps) to 46 s (96 atoms, 8 k-points, 5 steps) on 16 vCPUs (AMD EPYC), summing to 3.4 min.", "r²SCAN single point, 10 runs: from 14 s (16 atoms, 4×4×4 k-mesh) to 43 s (48 atoms, 16 k-points, cell with vacuum) on 4 vCPUs (AMD EPYC), summing to 4.3 min.", "r²SCAN single point, 5 runs (cell with vacuum): from 15 s (48 atoms, 16 k-points) to 32 s (96 atoms, 8 k-points) on 16 vCPUs (AMD EPYC), summing to 1.9 min.", "r²SCAN single point with band energies, 4 runs (cell with vacuum): from 25 s (48 atoms, 16 k-points, bands at 28 k-points) to 77 s (96 atoms, 8 k-points, bands at 18 k-points) on 16 vCPUs (AMD EPYC), summing to 3.4 min.", "r²SCAN single point with band energies (16 atoms, 54 k-points, bands at 1 k-point): 8 s on 4 vCPUs (AMD EPYC).", "HSE06 single point, 5 runs: from 16 s (16 atoms, 54 k-points) to 60 s (64 atoms, 3 k-points, cell with vacuum) on 16 vCPUs (AMD EPYC), summing to 2.9 min.", "Together these used 5.2 vCPU-hours.", "These runs were for 4 cuts of its faces together."]}}